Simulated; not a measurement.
{"formula": "Ca2MnIr4Ga3", "space_group": "P-4m2", "property": "magnetic ground state among collinear orders", "method": {"name": "r²SCAN", "program": "dft", "known_error": "On metals of V to Ni other than oxides and halides in our tests, it told rightly whether a magnet has a net moment or is an antiferromagnet in 82 of 96, made strong magnets' net moments 14% too large on average, and gave moments to 13 of 22 that have no magnetic order. Its competing phases and elements may have used any of our builds. Put on one zero, their energies agreed within 0.13 meV per atom in nine of ten, but about one magnetic run in fifty ended in another state."}, "notes": ["The moments are spins alone, and a site's is that within a sphere whose radius is about 0.4 of its atom's shortest bond.", "A label such as Ir2 counts that element's sites, in the structure's order.", "The values with spin–orbit coupling rest on a further run, with no atom moved and the spins started along c. All the others leave it out.", "Plain r²SCAN's moments in the antiferromagnetic metals that we tested were about right where the measured ones are large, but 1 to 2 μB too high where those are about 2 μB or less. Plain r²SCAN also gives moments, small or large, to many metals that have no magnetic order."], "caution": "Some of these results are doubtful; see the notes after them.", "values": {"magnetic_order": "antiferromagnetic", "kind_of_order_is_decided_in_this_method": true, "net_moment_μB_per_formula_unit": 0.0, "site_moments_μB": {"Mn": [3.65, -3.65], "Ir2": [0.1, -0.1]}, "with_spin_orbit": {"sizes_of_spin_moments_μB": {"Mn": 3.62}}, "without_it_on_the_same_k_points": {"sizes_of_spin_moments_μB": {"Mn": 3.64}}, "list_of_orders": [{"order": "the ground state's order (spins opposed in all of the Mn–Mn pairs at 4.15 Å and none at 10.52 Å)", "energy_meV_per_magnetic_atom": -221}, {"order": "spins opposed in all of the Mn–Mn pairs at 4.15 Å and half at 10.52 Å", "energy_meV_per_magnetic_atom": -202}, {"order": "spins opposed in all of the Mn–Mn pairs at 4.15 Å and all at 10.52 Å", "energy_meV_per_magnetic_atom": -192}, {"order": "spins opposed in half of the Mn–Mn pairs at 4.15 Å and all at 10.52 Å", "energy_meV_per_magnetic_atom": -109}, {"order": "parallel spins", "energy_meV_per_magnetic_atom": 0}]}, "structure": {"cell": {"a": 4.204, "c": 10.254}, "sites": [["Ca", "2g", 0, 0.5, 0.2591], ["Mn", "1a", 0, 0, 0], ["Ir", "1c", 0.5, 0.5, 0.5], ["Ir", "1d", 0, 0, 0.5], ["Ir", "2g", 0, 0.5, 0.8685], ["Ga", "1b", 0.5, 0.5, 0], ["Ga", "2g", 0, 0.5, 0.6283]], "relaxed_in": "r²SCAN", "starting_structure": "a calculated one from the Alexandria database"}, "ground_state": {"method": "r²SCAN", "program": "dft", "energy_above_hull_meV_per_atom": 27}, "notes_on_the_results": {"notes": ["By their coarse meshes of k-points, the list's energies can be several meV off.", "Spins are opposed in all of the Mn–Mn pairs at 4.20 Å and in none at 5.95 Å. The spins form alternating (110) layers, 3.0 Å apart.", "This is the lowest state found from seven collinear starts. The list's distances and energies, per Mn, are from rougher runs with fewer k-points, on the structure relaxed from parallel spins. With the two compared states relaxed and with the full k-points, this state lies 246 meV per Mn below parallel spins. The list leaves out further states, from −94 up."]}}